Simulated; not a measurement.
{"what": "the Al 2p XPS line, atom by atom", "series": ["the Al 2p line in this stack, by the atom's bonds and depth, with typical atoms of the commonest and the most unlike bondings"], "stack": "Al₂O₃ on Ga-terminated GaSb(001)", "model": "The clean cell has 256 atoms and is 12.3 × 12.3 Å in the plane. It repeats 16 Å of GaSb and 12 Å of amorphous Al₂O₃, with no vacuum. The cell is a periodic stack of 16 Å of GaSb(001), at its own r²SCAN lattice in the plane, and 12 Å of amorphous Al₂O₃, of about 3.1 g/cm³. The channel's two faces have 34 Ga–O and 3 Ga–H bonds. Three of the crystal's own bonds beside them have opened. The film has just enough oxygen to close every shell. The learned potentials NEP89 and PET-MAD melted the film and cooled it over about 110 ps, with restraints that kept the faces' chosen bonds, the layers and a small dipole, and kept it from crystallising. It was chosen from several such quenches for a clean gap and a weak field in the channel, in r²SCAN. r²SCAN made and undid 12 defects in it, to let it settle, and relaxed its atoms and its period. A real interface has many local structures, and this is only one model.", "method": "XPS binding energies by ΔSCF in VASP 6.6.1, with plane waves to 420 eV and PAW potentials, in the screened hybrid HSE06, the meta-GGA r²SCAN and the GGA PBEsol, each self-consistent. A binding energy is the total energy with one core electron taken from one atom, less the ground state's, with the atoms held. The valence electrons relax about the hole. The hole is spherical and has no spin, and the other core electrons are frozen, so there are no multiplets, spin–orbit splittings, satellites or widths. The structures were relaxed beforehand in our DFT code's HSE06. The runs have the one k-point (¼, ¼, ¼). The electron leaves the cell, and the hole's periodic images are removed by this study's own solution of Komsa and Pasquarello's model, with the layers' calculated optical permittivities. That leaves a lone hole at its nearest interface, with the thick layer on each side going on for ever, and with any layer of under 8.5 Å between them as it is. No layer has free carriers. The PAW files are Al_GW, Ga_d, H, O and Sb_d_GW. VASP's warning from BRMIX comes once, as a charged cell's run starts from neutral atoms' densities, and is harmless there. Where mixing didn't settle, a run went on by direct minimisation, and any error from FEXCP is that first try's.", "known_errors": "Against measurements, this study's HSE06 values (r²SCAN's at metals) were off on average by 0.32 eV (28.4%) in 55 shifts of atoms at interfaces or defects (with the right sign in 50 of the 51 of 0.3 eV or more), 0.33 eV (12.1%) in 16 shifts between layers (with the right sign in 16 of the 16 of 0.3 eV or more) and 0.42 eV (42% of a typical shift of 1 eV) in 38 lines counted from another element's or from a metal's Fermi level. Our marks are 25% with nine right signs in ten for each of the first two groups, and 0.5 eV for the third. By those, the first misses. Without GeO₂'s values, whose miss led us to change Ge's PAW file, the first group was 0.29 eV (26.6%) off, and the first misses. 49 more measured values have no calculated one. A measured peak's assignment to a bonding is itself often inferred, and some were measured on another shell, as Ga's and Ge's 3d. As a test of the frozen core, HSE06's shifts between gas molecules were set against all-electron ΔSCF in PySCF: Al 2p was, on average over 2 shifts, 0.15 eV (12%) off. In r²SCAN, a cell of twice the area moved six shifts in three clean stacks by up to 0.04 eV (4% of a shift of 1 eV), and a 4 × 4 mesh of k-points by up to 0.01. A shift between two layers includes this model's interface dipole. Its error can only be judged from the band offsets, which have the functional's own error too. In our DFT code's HSE06 its barrier for holes from GaSb into amorphous Al₂O₃, as a mean over its interfaces, is 0.21 eV (7%) over the median of 2 laboratories' measurements.", "notes": ["No value is given where a run didn't converge or gave no result. That is so in PBEsol for Al158, Al225, Al162, Al177, Al247, Al173, Al181 and Al164."], "conventions": "A shift is positive where the binding energy is higher, and counts from a layer's mean line in the clean stack: Al 2p from that of the amorphous Al₂O₃. A mean line is that of the layer's regular inner atoms, with their mean initial state and the mean screening of up to three of them. A shift's initial-state part is that of the core's Kohn–Sham level in the ground state, and its final-state part is the rest, which comes from how the hole is screened. Each binding energy is calculated as a difference from the same line in a gas, and put on an absolute scale by the measured Al 2p at 79.33 eV in Al(C₅H₇O₂)₃ (as given in Schaaf, Lawrence Berkeley Laboratory preprint LBL-4176, 1975, on an old scale that is probably about 0.2 eV low). A shift uses no measured value. The valence edge of GaSb is its bulk's, at the layer's middle in the clean stack, in each functional's own bands, and a crystal's includes spin–orbit coupling. Its distance from this cell's last filled level is our DFT code's, with r²SCAN's for PBEsol. A measurement from the Fermi level is higher by that level's height over the edge. An IAO charge is an atom's charge in our DFT code's intrinsic atomic orbitals, in HSE06, without the hole. Atoms keep their numbers in the clean stack. A depth counts from the plane that divides two layers, which an interface's own atoms can lie on either side of. Interface 1 is the upper cation-terminated (001) face of GaSb under Al₂O₃. Interface 2 is the lower cation-terminated (001) face of GaSb under Al₂O₃.", "mean_lines": [{"line": "Al 2p", "layer": "amorphous Al₂O₃", "inner_atoms": 37, "of_which_a_hole_counts_in_the_mean": 3, "shift_eV": "the zero", "Al 2p binding energy from the valence edge of GaSb, eV": {"HSE06": 75.34, "r²SCAN": 75.49}, "part of the line that is screening by the other layers, in the continuum model, eV": -0.17}], "atoms_with_a_hole": [{"atom": "Al177", "place": "1.4 Å into the amorphous Al₂O₃ from interface 1", "bonds_angstrom": {"O187": 1.793, "O237": 1.811, "O90": 1.823, "O91": 1.962, "O118": 1.967}, "iao_charge": 1.29, "Al 2p shift, eV": {"HSE06": -0.18, "r²SCAN": -0.18}}, {"atom": "Al247", "place": "1.9 Å into the amorphous Al₂O₃ from interface 1", "bonds_angstrom": {"O150": 1.712, "O176": 1.76, "O92": 1.773, "O193": 1.807}, "iao_charge": 1.35, "Al 2p shift, eV": {"HSE06": -0.72, "r²SCAN": -0.74}}, {"atom": "Al173", "place": "2.3 Å into the amorphous Al₂O₃ from interface 1", "bonds_angstrom": {"O150": 1.894, "O220": 1.898, "O155": 1.908, "O197": 1.963, "O93": 1.984, "O89": 2.092}, "iao_charge": 1.29, "Al 2p shift, eV": {"HSE06": -0.3, "r²SCAN": -0.28}}, {"atom": "Al181", "place": "2.8 Å into the amorphous Al₂O₃ from interface 1", "bonds_angstrom": {"O145": 1.735, "O193": 1.83, "O95": 1.855, "O176": 1.942, "O140": 1.971}, "iao_charge": 1.28, "Al 2p shift, eV": {"HSE06": -0.49, "r²SCAN": -0.48}}, {"atom": "Al158", "place": "5.5 Å into the amorphous Al₂O₃ from interface 1", "bonds_angstrom": {"O198": 1.778, "O142": 1.849, "O191": 1.894, "O233": 1.927, "O132": 1.981}, "iao_charge": 1.34, "Al 2p shift, eV": {"HSE06": 0.63, "r²SCAN": 0.63}}, {"atom": "Al164", "place": "5.6 Å into the amorphous Al₂O₃ from interface 1", "bonds_angstrom": {"O145": 1.744, "O141": 1.901, "O203": 1.954, "O179": 1.993, "O126": 1.995, "O215": 2.098}, "iao_charge": 1.28, "Al 2p shift, eV": {"HSE06": 0.29, "r²SCAN": 0.32}}, {"atom": "Al225", "place": "5.8 Å into the amorphous Al₂O₃ from interface 2", "bonds_angstrom": {"O224": 1.723, "O130": 1.727, "O131": 1.802, "O216": 1.807}, "iao_charge": 1.35, "Al 2p shift, eV": {"HSE06": -0.07, "r²SCAN": -0.07}}, {"atom": "Al162", "place": "5.2 Å into the amorphous Al₂O₃ from interface 2", "bonds_angstrom": {"O184": 1.856, "O172": 1.875, "O133": 1.881, "O242": 1.894, "O139": 1.997, "O117": 2.055}, "iao_charge": 1.29, "Al 2p shift, eV": {"HSE06": -0.41, "r²SCAN": -0.37}}], "agreement_of_the_functionals_on_those_shifts": {"margin": 0.1, "r²SCAN against HSE06": {"on_each_atom's_sign": {"agree": 7, "disagree": 0, "too_close_to_tell": 1}, "on_each_pair's_order": {"agree": 25, "disagree": 0, "too_close_to_tell": 3}, "mean_difference": 0.01, "mean_absolute_difference_as_percent_of_the_mean_size": 3.9, "mean_absolute_difference_in_changes_between_atoms_as_percent_of_their_mean_size": 4.4}}, "median minutes for one hole on 32 CPUs, with each functional starting from the last one's orbitals": {"r²SCAN": 61.9, "HSE06": 98.2}, "run_times": ["single points of the ground state in VASP, in PBEsol, then r²SCAN, then HSE06 (256 atoms): 18,922 s on 32 vCPUs (AMD EPYC).", "single points with a core hole in VASP, in PBEsol, then r²SCAN, then HSE06, 8 runs (256 atoms): 7,605 to 18,767 s each on 32 vCPUs (AMD EPYC, Intel Xeon)."]}